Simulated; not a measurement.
{"material": "amorphous In₄₂Sn₄₀W₁₈ oxide", "nominal_atomic_percent": {"In": 14.14, "O": 66.33, "Sn": 13.47, "W": 6.06}, "how_its_cells_were_made": "The learned potential PET-MAD-S 1.6 cooled 6 melts of about 99 atoms (starting temperature 3300 to 4200 K) at 73 to 93 K/ps, with its pressure corrected to DFT's, to 45% of their starting temperature, and then to 300 K in a few ps. VASP, in r²SCAN+rVV10 without spin, then relaxed each glass's atoms and volume at 0 K. Springs kept the hot anions from pairing. So fast a quench leaves more disorder than a real glass has, and the composition may really crystallise or unmix.", "cells": 6, "density": {"method": "The volume that VASP's r²SCAN+rVV10 gave after the learned potential's quench.", "known_error": "It was 4% from the measured density (root mean square) in 45 oxide glasses and dense films.", "g_per_cm3": 6.71}, "thermal_conductivity": {"method": "Calculated by the harmonic theory of Allen and Feldman, in r²SCAN+rVV10 without spin, by our plane-wave PAW DFT code. That relaxed each cell's atoms again at its volume, to 0.003 eV/Å, and found its force constants by perturbation theory, at 500 eV and Γ. They were interpolated to 4×4×4 wavevectors, with the long-ranged forces of the Born charges. A mode's diffusivity sums its couplings to the others by the heat flux, and we gave that sum's delta function a Gaussian's standard deviation of 1 to 1.1 meV, which is four spacings of the lower half of the modes. The modes have Bose–Einstein statistics, and the structure is frozen at every temperature. Anharmonicity, the long free paths of sound waves, any electrons' heat and a film's interfaces are left out.", "known_error": "It usually reads low, and it failed its check on films. For about 55 bulk oxide glasses at room temperature, it gave a median 0.8 of the measured value, and 0.65 to 1.1 for eight in ten. About a quarter of those were measured as diffusivities, which we multiplied by our own heat capacities. For 19 oxide and nitride films the median was 0.8 too, but that range was 0.5 to 1.6, and it predicted the changes between one laboratory's films no better than assuming none. In–Zn and In–Ga–Zn oxides read 0.45 to 0.75, and no oxide of Hf or Zr could be checked. Other temperatures are nearly unchecked, and the cold values can be much lower still, as Si₃N₄'s was at 100 K.", "numerical_tests": "In tests on three to fourteen oxide cells each, other k-points, a higher cutoff or HSE06 moved the value at 300 K by under 2%. Twice the atoms moved Al₂O₃'s by 2%, and SiO₂'s by −1 ± 8%. VASP's force constants, with our own sum, agreed within 3% in two cells.", "at_300_k_w_per_m_k": 0.682, "its_standard_error_over_the_cells": 0.01, "by_cell_at_300_k_w_per_m_k": {"1": 0.654, "2": 0.719, "3": 0.664, "4": 0.712, "5": 0.694, "6": 0.65}, "thermal_diffusivity_at_300_k_mm2_per_s": 0.29, "by_temperature_w_per_m_k": {"100 K": 0.385, "150 K": 0.503, "200 K": 0.584, "250 K": 0.641, "300 K": 0.682, "400 K": 0.733, "500 K": 0.761, "600 K": 0.778}}, "minimum_thermal_conductivity": {"method": "Cahill and Pohl's formula, for comparison, with the speeds of sound from Voigt's averages of VASP's r²SCAN+rVV10 elastic constants. For those a learned potential proposed how the ions follow a strain.", "known_error": "For about 75 oxides and nitrides, the value at 300 K was a median 1.0 times the measured one, and 0.7 to 1.6 for eight in ten. Such cells' Young's moduli average about a fifth under the measured ones, so the speeds are probably a tenth low.", "longitudinal_and_transverse_speeds_km_per_s": [4.61, 2.4], "at_300_k_w_per_m_k": 0.85, "at_high_temperature_w_per_m_k": 0.93}, "thermodynamics": {"method": "Our harmonic sums over the same r²SCAN+rVV10 modes of our DFT code, at constant volume.", "known_error": "They weren't checked against measurements. They leave out anharmonicity, expansion, the glass transition and the configurational entropy.", "heat_capacity_j_per_g_k": {"100 K": 0.156, "150 K": 0.226, "200 K": 0.28, "250 K": 0.32, "300 K": 0.35, "400 K": 0.389, "500 K": 0.412, "600 K": 0.425}, "vibrational_entropy_at_300_k_j_per_k_and_mole_of_atoms": 21.0, "zero_point_energy_mev_per_atom": 67.6}, "vibrations": {"method": "Our sums over the same harmonic r²SCAN+rVV10 modes and Allen–Feldman diffusivities of our DFT code, with the cells pooled. A participation ratio is 1 where all atoms share a mode's energy equally.", "known_error": "They weren't checked against measurements. In four cells of various glasses, VASP's wavenumbers agreed within about 5 cm⁻¹ (root mean square). So small a cell describes the lowest band poorly, and overstates a localised mode's participation ratio.", "columns": ["per cent of the modes", "their mean diffusivity in mm²/s", "per cent of the conductivity at 300 K", "their mean participation ratio at Γ", "per cent of the infrared intensity at Γ, by the Born charges of every cell"], "by_wavenumber_per_cm": {"0 to 100": [11.1, 0.5, 25.1, 0.26, 1.2], "100 to 200": [20.0, 0.355, 31.0, 0.34, 5.5], "200 to 300": [16.4, 0.247, 16.4, 0.37, 13.0], "300 to 400": [12.7, 0.205, 9.4, 0.3, 14.7], "400 to 500": [11.6, 0.206, 7.5, 0.24, 18.7], "500 to 600": [9.6, 0.207, 5.3, 0.2, 17.3], "600 to 700": [8.4, 0.198, 3.6, 0.16, 12.9], "700 to 800": [5.4, 0.14, 1.3, 0.11, 7.1], "800 to 900": [2.8, 0.123, 0.5, 0.08, 7.4], "900 to 1000": [1.9, 0.025, 0.1, 0.03, 2.2], "1000 to 1100": [0.1, 0.005, 0.0, 0.03, 0.1]}}, "dielectric_response": {"method": "Perturbation theory in r²SCAN+rVV10 by our DFT code, on a shifted 2×2×2 mesh, with the ions' part from the harmonic modes at Γ. One soft mode can dominate that part in a cell, so these are medians over every cell.", "known_error": "These weren't themselves checked against measurements. In 356 oxide cells both constants were a median 2% above those of a method in VASP, whose static constant erred by about 25% against measured oxides. That one was 1.6 to 1.8 times too high for five of nine films with much La or Zr, and only 0.4 to 0.6 of the four highest measured constants, those of Nb₂O₅, SrTa₂O₆, LaLuO₃ and a bismuth borate.", "electronic_dielectric_constant": 4.25, "static_dielectric_constant": 14.8, "mean_born_charges_e": {"In": 3.46, "O": -2.1, "Sn": 4.14, "W": 5.69}}, "run_times": ["r²SCAN+rVV10 relaxation, perturbation theory with a field and Allen–Feldman sums in our DFT code, 6 runs (98 to 101 atoms): 577 to 665 s each on 16 vCPUs (AMD EPYC)."]}